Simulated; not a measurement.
{"formula": "Mg3HgTe4", "space_group": "P-43m", "property": "surface energy and band edges", "of": {"face": "(1 0 0)", "terminations": ["half a plane of MgHg, with 2 Te at 1.64 Å beneath it as cut", "half a plane of MgHg, with 2 Te at 1.64 Å beneath it as cut"]}, "method": {"name": "r²SCAN+rVV10 on a slab, with HSE06 for the band edges that are marked so", "program": "dft", "known_error": "In our tests on ten faces, ionisation energies were on average 0.4 eV off in HSE06 and 0.8 in r²SCAN, and up to 1.1 and 1.7 too low (MgO), and seven faces' affinities 0.3 and 0.4 eV off on average, and up to 0.9 and 1.2; the surface energy is untested."}, "notes": ["Those differ slightly, which adds to the error of any difference between the runs, and can by itself fail a check.", "The band edges are the crystal's own, and leave out the face's states in the gap, which either side may hold.", "The cut leaves half of one plane on each side, and a face that ends in a whole plane can have very different values.", "The cut breaks 4.8 Hg–Te (2.84 Å) and 4.8 Mg–Te (2.78 Å) bonds per nm², for the two new faces together.", "The slab's two sides end in the same planes, but their atoms may lie differently, so its energy and stress are their means, and any pair of numbers has one for each.", "The slab is bare and stoichiometric. A learned potential (PET-OMat) chose its cut and starting positions, from which r²SCAN+rVV10 relaxed it, with its middle held. A reconstruction may have been missed.", "The remaining notes are on the crystal's structure and ground state.", "The gap in r²SCAN+rVV10 is typically 20 to 30% too narrow, by our tests.", "With spin–orbit coupling a gap in r²SCAN+rVV10 is usually too narrow, so it needn't be nearer the real one than the gap without."], "caution": "Some of these results are doubtful; see the notes after them.", "values": {"mean_surface_energy_J_per_m2": 0.54, "ionisation_energy_eV": [6.71, 6.49], "electron_affinity_eV": [5.15, 4.93], "ionisation_energy_hse06_eV": [6.93, 6.7], "electron_affinity_hse06_eV": [4.94, 4.72], "filled_surface_states_above_valence_top_eV": 0.47, "mean_tensile_surface_stress_averaged_over_directions_N_per_m": 0.0, "outer_atoms_move_out_from_slab_middle_A": [{"Mg": -2.62, "Hg": 1.55}, {"Mg": -2.6, "Hg": -1.47}]}, "structure": {"cell": {"a": 6.459}, "sites": [["Mg", "3c", 0, 0.5, 0.5], ["Hg", "1a", 0, 0, 0], ["Te", "4e", 0.2538, 0.2538, 0.2538]], "relaxed_in": "r²SCAN+rVV10", "starting_structure": "a calculated one, made by putting other elements into a structure from the Materials Project or the Crystallography Open Database and relaxing it with the learned potential PET-OMat", "slab": {"atoms": 48, "thickness_A": 19.4, "surface_cell": {"a": 9.13, "b": 9.13, "gamma": 90.0}}}, "ground_state": {"method": "r²SCAN+rVV10", "program": "dft", "energy_above_hull_meV_per_atom": 10, "magnetic_order": "none"}, "notes_on_the_results": {"notes": ["Relaxing forms new Te–Te bonds of 2.79 Å.", "It moves Mg atoms by up to 2.6 Å, so the values are of a face that has rearranged, and may no longer end as it was cut.", "The final run, on a finer mesh than the relaxation's, leaves forces of up to 0.12 eV/Å, so the moves are rough.", "The values leave out spin–orbit coupling, which takes the crystal's gap from 1.56 to 1.32 eV, and can move both band edges.", "Another cut of this face gives 0.57 J/m²."]}, "run_times": {"this_property": ["The learned potential PET-OMat, first guess at the structure, which DFT may not use (8 atoms): 8 s on 4 vCPUs (Intel Xeon).", "The learned potential PET-OMat, screening and relaxations of candidate slabs, 3 runs (at most 128 atoms): from 75 s (1 face) to 3.3 min (9 faces) on 16 vCPUs (AMD EPYC), summing to 6.2 min.", "r²SCAN+rVV10 single point, 11 runs: from 11 s (24 atoms, 16 k-points, cell with vacuum) to 1.8 min (48 atoms, 36 k-points, cell with vacuum) on 16 vCPUs (AMD EPYC), summing to 7.0 min.", "r²SCAN+rVV10 single point, 7 runs: from 7 s (8 atoms, 4×4×4 k-mesh) to 28 s (24 atoms, 4 k-points, cell with vacuum) on 4 vCPUs (AMD EPYC), summing to 1.8 min.", "r²SCAN+rVV10 relaxation in a fixed cell, 5 runs (cell with vacuum): from 22 s (24 atoms, 9 k-points, 8 steps) to 85 s (48 atoms, 6 k-points, 7 steps) on 16 vCPUs (AMD EPYC), summing to 4.1 min.", "r²SCAN+rVV10 relaxation in a fixed cell (16 atoms, 9 k-points, cell with vacuum, 8 steps): 20 s on 4 vCPUs (AMD EPYC 9R45).", "r²SCAN+rVV10 single point with band energies, 3 runs (cell with vacuum): from 26 s (24 atoms, 16 k-points, bands at 11 k-points) to 1.7 min (48 atoms, 8 k-points, bands at 17 k-points) on 16 vCPUs (AMD EPYC), summing to 3.3 min.", "r²SCAN+rVV10 single point with band energies (8 atoms, 32 k-points, bands at 1 k-point): 7 s on 4 vCPUs (AMD EPYC).", "HSE06 single point (8 atoms, 32 k-points): 8 s on 16 vCPUs (AMD EPYC).", "HSE06 single point, 4 runs (cell with vacuum): from 84 s (16 atoms, 4 k-points) to 20 min (32 atoms, 4 k-points) on 16 vCPUs (AMD EPYC), summing to 34 min.", "r²SCAN+rVV10 relaxation in a fixed cell, 2 runs (4 k-points, cell with vacuum): 5.9 min (32 atoms, 10 steps) and 7.7 min (48 atoms, 7 steps) on 16 vCPUs (AMD EPYC).", "r²SCAN+rVV10 single point, 3 runs (cell with vacuum): from 36 s (32 atoms, 4 k-points) to 1.8 min (48 atoms, 9 k-points) on 16 vCPUs (AMD EPYC), summing to 3.2 min.", "r²SCAN+rVV10 single point with band energies (48 atoms, 9 k-points, bands at 12 k-points, cell with vacuum): 5.2 min on 16 vCPUs (AMD EPYC).", "Together these used 21 vCPU-hours.", "These runs were for 4 cuts of its faces together."]}}